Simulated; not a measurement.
{"formula": "ScTi2Ga4", "space_group": "I4/mmm", "property": "barrier to an atom's migration", "of": {"atom": "Ga", "mechanism": "vacancy", "path": "the easiest"}, "method": {"name": "r²SCAN in a supercell, on paths from nudged elastic bands in the learned potential PET-OMat", "program": "The DFT code, with UPET 0.3.1 and ASE 3.30 for the paths", "known_error": "For vacancies in eight pure metals in our tests, plain r²SCAN missed measured barriers by 0.12 eV on average."}, "notes": ["The barrier is the least energy, above the lowest form of one isolated vacancy, at which the hops that were found join into an endless path. The energy to make the vacancy, its binding to other defects, and zero-point motion are left out.", "The supercell has 56 atoms and repeats every 10.8 Å, with the crystal's lattice held. The vacancy is neutral, since the crystal is a metal.", "The potential's own figures and the size corrections come from structures that the learned potential PET-OMat relaxed and DFT didn't. The potential was trained on PBE.", "Each energy has its own size correction, for the strain between the defect and its periodic copies, which the potential finds in a cell of 224 atoms.", "PET-OMat takes no spins as input, and learned mostly from parallel ones.", "The search follows a limited number of forms and hops, and can miss a lower path.", "Fixed settings of the search for hops, unless a run says otherwise: BFGS relaxes the defect's forms to 0.015 eV/Å or for 150 steps, whichever comes first. Each hop is first relaxed halfway along, in up to 5 of the roomiest ways past the atoms in between. Only hops that may bear on a barrier, and a few more, get a band, by one of those ways. Another way gets one only if its middle lies below that band's top, so a lower way can be missed. A band starts with 5 to 9 images between its ends, and has springs of 1 eV/Å² and the improved tangent. FIRE moves it to 0.3 eV/Å or for 25 steps, and then, with its top image climbing and looser limits for the others, to 0.04 eV/Å or for 80 steps. A band that passes a resting place is split there. A top image that hasn't settled is then moved on its own, by BFGS. A hop is given up if its ends relax to other places, if over 0.12 eV/Å is left on its top image, or if an atom jumps over 2.2 Å between images. In a larger cell BFGS relaxes each form and saddle to 0.01 eV/Å or for 110 steps, with a saddle kept from moving along its unstable mode, or along its band if none is found. It counts as lost there if its fastest atom's distance to one of its 4 nearest neighbours changes by over 0.3 Å. Any band still running 120 minutes into the search is stopped, and so is any relaxation at 180 minutes.", "Fixed settings of the denser bands in PET-OMat: up to 12 hops that still have no saddle, and may decide the easiest path or the barrier that was asked for, get such bands from two starts, and keep the lower. Those have 7 to 35 images between their ends, whatever number the run has set, and springs of 5 eV/Å². FIRE moves them whole for up to 250 steps, and only then do their top images climb, by BFGS. They are given up 220 minutes into the search, and in this potential the search's other two limits on time are 180 minutes longer than usual.", "Fixed settings of DFT's correction of a hop: it takes up to 10 quasi-Newton steps, which start from the potential's force constants and move no atom over 0.2 Å. They end once the next is predicted to change the energy by under 0.02 eV, or 0.06 after the last that is allowed, and that change is added. A saddle whose first forces reach 0.15 eV/Å (rms) is also tested by a step off it, if any step is left.", "The remaining notes are on the crystal's structure and ground state.", "r²SCAN can give a metal moments that are too large, or that the real one lacks, and can choose the wrong order."], "values": {"barrier_eV": 0.81, "path_crosses_the_crystal": "in all three directions", "hops_calculated_in_DFT": [{"between": "two Ga sites", "length_Å": 2.91, "saddle_above_the_lowest_form_eV": 0.81}], "neighbours_of_the_moving_atom": {"at_the_limiting_saddle": "2 Ti at 2.56 Å and 2 Sc at 2.80 Å", "nearest_other_atom_there": "Ga at 3.12 Å", "nearest_Ti_there_had_they_not_moved": "2.31 Å", "nearest_Ti_when_it_is_on_its_lattice_site": "4 at 2.73 Å"}, "size_correction_in_the_barrier_eV": 0.07, "by_the_learned_potential_alone": {"barrier_eV": 0.72, "energies_along_the_limiting_hop_without_size_correction_eV": [0.0, 0.2, 0.48, 0.65, 0.49, 0.2, 0.0], "limiting_hop_bows_by_Å": 0.0}}, "structure": {"cell": {"a": 6.546, "c": 5.494}, "sites": [["Sc", "2a", 0, 0, 0], ["Ti", "4d", 0, 0.5, 0.25], ["Ga", "8h", 0.3017, 0.3017, 0]], "relaxed_in": "r²SCAN", "starting_structure": "a calculated one from the Materials Project"}, "ground_state": {"method": "r²SCAN", "program": "dft", "energy_above_hull_meV_per_atom": 0, "magnetic_order": "antiferromagnetic"}, "notes_on_the_results": {"notes": ["The path that was followed crosses the crystal along c. With other hops, which only the potential followed here and puts no higher than the limiting one, a path crosses the crystal in all three directions. Only hops between Ga's own sites were tried, though in an alloy a path through another element's may be lower.", "The supercell's net moment is 0.0 μB with the vacancy at rest, and 0.0 at the saddle. Each was started from one pattern of spins, and other states of the spins or orbitals, which weren't searched, could shift the barrier.", "On the potential's vacancy and saddle, r²SCAN found forces of 0.05 eV/Å (rms). Relaxing them in r²SCAN moved atoms by up to 0.06 Å. That took 1 step for the vacancy and 1 step for the saddle.", "Of 4 candidate hops, the potential has a finished band for 2. With no correction for the cell's size, it has the limiting hop's top at 0.65 eV. The lowest hop that this calculation left to the potential is one of 2.60 Å along a, with its top at 0.36 eV. Those with no finished band include one of 3.67 Å along ⟨110⟩, whose roughly relaxed middle lies at 2.16 eV.", "Joining hops into one network in all three directions takes 0.81 eV, by a calculation that rests partly on structures which only the potential relaxed.", "In the supercell the potential has 0.65 eV for the saddle that limits its own easiest path, and on the same structures, with no atom moved, a second potential, MACE-MPA-0, has 0.52 eV."]}, "run_times": {"this_property": ["The learned potential PET-OMat, relaxations and nudged elastic bands for a vacancy's hops, then single points of the smaller cell in MACE-MPA-0 (55 atoms, at least 2 paths, minima and saddles relaxed again with 223 atoms): 59 s on 16 vCPUs (AMD EPYC).", "The learned potential PET-OMat, finite-difference Hessian to precondition DFT's steps, 2 runs (55 atoms): 33 to 35 s each on 4 vCPUs (AMD EPYC).", "r²SCAN single point, 4 runs (55 atoms, 4×4×4 k-mesh, spin-polarised): 3.2 to 3.5 min each on 16 vCPUs (AMD EPYC), summing to 13 min.", "Together these used 3.9 vCPU-hours."]}}